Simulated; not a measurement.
{"formula": "PtAg2Zn6", "space_group": "C2/c", "property": "relaxed structure and formation energy", "method": {"name": "r²SCAN", "program": "dft", "known_error": "On alloys and other crystals with few anions or none in our tests, it missed measured formation enthalpies by 0.05 eV per atom and volumes by 1.5% on average. Its competing phases and elements may have used any of our builds. Put on one zero, their energies agreed within 0.13 meV per atom in nine of ten, but about one magnetic run in fifty ended in another state."}, "notes": ["A learned potential took the relaxation's first steps, and DFT finished it. No distortion of lower symmetry was looked for, except any that an order of spins or orbitals brings, so the crystal may be unstable against one.", "The values with spin–orbit coupling rest on a further run, with no atom moved. All the others leave it out.", "The hull is built from a list of measured and predicted phases of these elements, in the same method. Most of those were relaxed by a learned potential and then loosely by DFT, which in a few left the potential's cell as it was.", "In our tests the cohesive energies of 22 transition metals missed by 0.4 eV per atom on average, and a compound carries its elements' errors in proportion.", "The states at the Fermi level are averaged over about 0.1 eV.", "A label such as Zn1 counts that element's sites, in the structure's order.", "The formation energy is relative to fcc Pt, fcc Ag and hcp Zn.", "Our list of phases has no other structure of this formula, so none was compared."], "values": {"formation_energy_eV_per_atom": -0.161, "energy_above_hull_meV_per_atom": 68, "cohesive_energy_eV_per_atom": 2.41, "band_gap_eV": 0.0, "states_at_fermi_level_per_eV_per_atom": 0.24, "unenhanced_sommerfeld_coefficient_mJ_per_K2_per_mol_of_atoms": 0.55, "density_g_per_cm3": 9.96, "volume_Å3_per_atom": 14.87, "magnetic_order": "none", "formation_energy_with_spin_orbit_eV_per_atom": -0.153, "band_gap_with_spin_orbit_eV": 0.0, "states_at_fermi_level_with_spin_orbit_per_eV_per_atom": 0.24, "dimensions_of_bonding": 3, "is_polar": false, "nearest_neighbours_Å": {"Pt–Zn": 2.57, "Zn–Zn": 2.6, "Ag–Zn": 2.68}, "neighbours": {"Pt": "10 Zn at 2.57 to 2.74 Å", "Ag": "10 Zn at 2.68 to 2.86 Å and 3 Ag (2 at 3.20 and 1 at 3.22 Å)", "Zn1": "1 Pt at 2.57 Å, 6 Zn at 2.65 to 3.16 Å and 4 Ag at 2.69 to 2.86 Å", "Zn2": "5 Zn at 2.60 to 2.80 Å, 3 Pt (1 at 2.62, 1 at 2.67 and 1 at 2.74 Å) and 2 Ag at 2.78 and 2.82 Å", "Zn3": "6 Zn at 2.60 to 3.16 Å, 4 Ag at 2.68 to 2.80 Å and 1 Pt at 2.68 Å"}, "shortest_distances_of_other_pairs_Å": {"Pt–Ag": 3.3, "Pt–Pt": 3.41}, "lowest_mixture_of_other_formulas": [{"formula": "Pt2Zn11", "space_group": "I-43m", "share_of_atoms": 0.578, "formation_energy_eV_per_atom": -0.306, "structure_is_by_analogy": true}, {"formula": "Ag2Zn", "space_group": "P-62m", "share_of_atoms": 0.333, "formation_energy_eV_per_atom": -0.038, "structure_is_from": "Alexandria"}, {"formula": "PtZn3", "space_group": "I4/mmm", "share_of_atoms": 0.089, "formation_energy_eV_per_atom": -0.441, "structure_is_from": "the Materials Project"}], "energy_above_that_mixture_meV_per_atom": 68}, "structure": {"cell": {"a": 12.715, "b": 9.13, "c": 4.657, "beta": 97.92}, "sites": [["Pt", "4e", 0, 0.1365, 0.25], ["Ag", "8f", 0.1723, 0.3796, 0.0737], ["Zn", "8f", 0.0544, 0.3749, 0.5269], ["Zn", "8f", 0.1041, 0.118, 0.8034], ["Zn", "8f", 0.2123, 0.1294, 0.3699]], "relaxed_in": "r²SCAN", "before_relaxation": {"source": "a calculated one from the Alexandria database", "space_group": "C2/c", "cell": {"a": 13.025, "b": 9.258, "c": 4.671, "beta": 97.74}, "sites": [["Pt", "4e", 0, 0.135, 0.25], ["Ag", "8f", 0.1722, 0.3823, 0.0713], ["Zn", "8f", 0.0536, 0.3739, 0.5256], ["Zn", "8f", 0.1043, 0.1178, 0.8038], ["Zn", "8f", 0.2102, 0.1308, 0.3672]]}}, "notes_on_the_results": {"notes": ["No lower state came from starting with parallel spins.", "Its electrons could fill whole bands, but these overlap the next by at least 1.95 eV."]}, "run_times": {"relaxation_and_ground_state": ["The learned potential PET-MAD, first guess at the structure, which DFT may not use (18 atoms): 7 s on 4 vCPUs (AMD EPYC).", "r²SCAN single point (18 atoms, 36 k-points, spin-polarised): 28 s on 4 vCPUs (Intel Xeon).", "r²SCAN single point, 4 runs (18 atoms): from 12 s (135 k-points, spin-polarised, light settings) to 27 s (135 k-points, light settings) on 16 vCPUs (Intel Xeon), summing to 78 s.", "r²SCAN relaxation, 2 runs (18 atoms, 5 steps): 18 s (147 k-points) and 46 s (384 k-points) on 16 vCPUs (Intel Xeon).", "r²SCAN single point with band energies (18 atoms, 175 k-points, bands at 257 k-points): 52 s on 16 vCPUs (Intel Xeon).", "r²SCAN single point with density of states (18 atoms, 75 k-points, 600-point k-mesh for the density of states): 19 s on 16 vCPUs (Intel Xeon).", "r²SCAN+SOC single point with density of states (18 atoms, 75 k-points, 600-point k-mesh for the density of states): 2.7 min on 16 vCPUs (Intel Xeon).", "Together these used 1.7 vCPU-hours."]}}